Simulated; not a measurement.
{"formula": "Y2AlSn", "space_group": "Amm2", "property": "Mössbauer parameters", "of": {"nucleus": "119Sn"}, "method": {"name": "r²SCAN", "program": "dft", "known_error": "In our tests its isomer shifts missed 27 measured ones by 0.12 mm/s on average, and its splittings were typically a quarter off, and too large for tin(II)."}, "notes": ["The parameters are for atoms at rest. Velocities are for the γ ray of 23.87 keV. The splitting has the sign of eQVzz, for the excited level's tabulated quadrupole moment Q of −132 mb (Stone, IAEA, INDC(NDS)-0833, 2021).", "The isomer shift is against CaSnO₃ or SnO₂, from the density at the nucleus by a straight line that is fitted to the measured shifts of 27 sites. How well it ranks similar crystals hasn't been tested.", "Spin–orbit coupling is left out, which can move the gradients at and beside Sn. In our tests it moved some heavy elements' by next to nothing, and Bi's in Bi₂Se₃ by over half."], "structure": {"cell": {"a": 4.19, "b": 4.491, "c": 11.213}, "sites": [["Y", "2a", 0, 0, 0], ["Y", "2b", 0.5, 0, 0.2784], ["Al", "2a", 0, 0, 0.7237], ["Sn", "2b", 0.5, 0, 0.562]], "relaxed_in": "r²SCAN", "starting_structure": "a calculated one from the Open Quantum Materials Database"}, "values": {"sites": {"Sn": {"isomer_shift_mm_per_s": 1.75, "quadrupole_splitting_mm_per_s": 0.56, "Vzz_1e21_V_per_m2": -6.78, "asymmetry": 0.16, "Vzz_axis": "along b"}}}, "ground_state": {"method": "r²SCAN", "program": "dft", "energy_above_hull_meV_per_atom": 54, "magnetic_order": "none"}, "notes_on_the_results": {"notes": ["By Löwdin's projections, Sn's valence shell holds 1.27 s and 3.19 p electrons, of which the p orbital along the axis of Vzz holds 1.15 electrons, and the two across it 1.02 each on average. These counts move charge from anions to cations, so they compare only between sites with like neighbours, and to about 0.03 electron. In our tests an imbalance of under 0.2 electron followed the gradient poorly. In a few test crystals an s electron was worth about +3.6 mm/s of shift, and a p electron −0.4."]}, "run_times": {"this_property": ["r²SCAN single point with electric field gradients, 2 runs (4 atoms): 14 s (3,840 k-points) and 45 s (9,600 k-points) on 16 vCPUs (Intel Xeon).", "r²SCAN single point (4 atoms, 2,048 k-points): 79 s on 4 vCPUs (Intel Xeon).", "Together these used 21 vCPU-minutes."]}}